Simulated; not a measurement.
{"formula": "BaAg2GeSe4", "space_group": "I222", "property": "band gap", "method": {"name": "HSE06, without phonons or spin–orbit coupling, but for the values that name the coupling", "program": "dft", "known_error": "In our tests on 80 compounds of Cu or Ag, HSE06 missed the measured gap by 0.35 eV on average, and was usually too narrow."}, "notes": ["Coordinates of k are in the reciprocal axes of the conventional cell."], "values": {"band_gap_eV": 0.92, "gap_type": "direct", "valence_top_at": "zone-boundary point k = (0, 0, 1)", "conduction_bottom_at": "zone-boundary point k = (0, 0, 1)", "least_direct_gap_eV": 0.92, "band_gap_with_spin_orbit_eV": 0.92}, "measured": ["Measured: band gap 1.57 eV (orthorhombic).", "Measured: band gap 1.57 eV (298 K, diffuse reflectance)."], "structure": {"cell": {"a": 7.049, "b": 7.289, "c": 8.21}, "sites": [["Ag", "4i", 0, 0, 0.3148], ["Ba", "2b", 0.5, 0, 0], ["Ge", "2d", 0, 0.5, 0], ["Se", "8k", 0.1928, 0.3083, 0.8376]], "relaxed_in": "r²SCAN+rVV10", "starting_structure": "a measured one from the Crystallography Open Database"}, "ground_state": {"method": "r²SCAN+rVV10", "program": "dft", "energy_above_hull_meV_per_atom": 0, "band_gap_eV": 0.39, "magnetic_order": "none"}, "notes_on_the_results": {"notes": ["Spin–orbit coupling doesn't change the gap in r²SCAN on this structure, and so is taken not to change HSE06's."]}, "run_times": {"this_property": ["HSE06 single point with band energies (8 atoms, 4×4×4 k-mesh, bands at 1 k-point): 38 s on 16 vCPUs (AMD EPYC).", "HSE06 single point (8 atoms, 4×4×4 k-mesh): 32 s on 16 vCPUs (AMD EPYC).", "r²SCAN single point, 2 runs (8 atoms): 7 s (4×4×4 k-mesh) and 18 s (192 k-points) on 4 vCPUs (AMD EPYC).", "r²SCAN single point with band energies, 2 runs (8 atoms, 108 k-points): 10 s (bands at 4 k-points) and 23 s (bands at 95 k-points) on 4 vCPUs (AMD EPYC).", "r²SCAN+SOC single point with band energies (8 atoms, 4×4×4 k-mesh, with a search for the band edges): 68 s on 16 vCPUs (AMD EPYC).", "Together these used 41 vCPU-minutes.", "Of these, the runs added for a study of the band edges with spin–orbit coupling used 22 vCPU-minutes."]}}